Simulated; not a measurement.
{"formula": "CsCaI3", "space_group": "Pnma", "property": "lattice thermal conductivity", "of": {"temperature_K": 300}, "method": {"name": "the phonons' Boltzmann equation with three-phonon, four-phonon and isotope scattering, and wave-like tunnelling between branches, on forces from r²SCAN+rVV10", "program": "The DFT code, phono3py 4.13 and FourPhonon 1.3, with our own scripts for the force constants", "known_error": "In our tests near 300 K, some in PBEsol, crystals that were too anharmonic for this method or had imaginary modes came out at 0.3 to 4 times the measured value."}, "notes": ["The crystal is taken as perfectly ordered, and any mixing of its elements on one kind of site, as in a solid solution, would usually lower the conductivity, and greatly if their masses differ widely.", "An element's sites are numbered in the order in which the structure lists them.", "Wavevectors q are in the reciprocal axes of the conventional cell.", "The values leave out spin–orbit coupling.", "The remaining notes are on the crystal's structure and ground state.", "The gap of a halide in r²SCAN+rVV10 is typically 25 to 35% too narrow, by our tests.", "With spin–orbit coupling a gap in r²SCAN+rVV10 is usually too narrow, so it needn't be nearer the real one than the gap without."], "caution": "Some of these results are doubtful; see the notes after them.", "values": {"conductivity_W_per_m_K": null}, "structure": {"cell": {"a": 8.679, "b": 12.232, "c": 8.396}, "sites": [["Cs", "4c", 0.0621, 0.25, 0.4795], ["Ca", "4a", 0, 0, 0], ["I", "4c", 0.5009, 0.25, 0.5619], ["I", "8d", 0.2012, 0.5307, 0.6986]], "relaxed_in": "r²SCAN+rVV10", "starting_structure": "a calculated one from the Materials Cloud three-dimensional crystals database, as copied in the data set Massive Atomic Diversity"}, "ground_state": {"method": "r²SCAN+rVV10", "program": "dft", "energy_above_hull_meV_per_atom": 15, "magnetic_order": "none"}, "notes_on_the_results": {"notes": ["The conductivity isn't settled, since at 300 K the calculated widths of its phonons are on average 8.3% of their frequencies, and we trust this perturbation theory only up to 8%. Without four-phonon scattering, whose calculated rates are unsure once they are so high, the mean width would be 5.5%. The fitted force constants give no imaginary phonon.", "The solution itself came to 0.43 W/(m K), as a mean over directions. That and the figures below may be far off, and count as no values. In our tests, crystals that were too anharmonic mostly came out at 0.4 to 0.9 times their measured conductivities, but CuI at 4 times. The force constants were fitted to the forces in 70 randomly displaced supercells, with Born charges found by perturbation theory with r²SCAN.", "By direction, the solution came to 0.45 W/(m K) in the plane of a and b, and 0.38 along c.", "The heat capacity is 0.91 MJ/(m³ K). In displacements as large as classical thermal motion's, the cubic forces are 28% of the harmonic ones. The strongest bonds set that figure, which says little of a loosely held atom. Over all the modes, most of which carry little heat, the phonons' widths are on average 8.3% of their frequencies, and would be 5.5% without four-phonon scattering. Four-phonon collisions make 21% of the scattering of those that carry the heat.", "Half of the heat is carried by phonons below 76 cm⁻¹, and nine tenths below 103, in a spectrum that reaches 202 and whose widest gap runs from 119 to 167. Half is carried by free paths of over 3.2 nm, in modes that hold 4.4% of the heat capacity. Half is carried by phonons that are faster than 1.4 km/s, and half by those that live longer than 1.8 ps. These medians follow whichever modes still carry the heat, so more scattering can raise them.", "By frequency, in steps of 20 cm⁻¹ from zero, the shares of the heat are 23, 8, 6, 24, 26 and 9%, with 4% above 120. By branch, counted from the lowest at each wavevector, the first 6 carry 8, 9, 6, 1, 1 and 1%, and the other 54 together 73%.", "These are the 8 modes with the largest shares of the heat on this mesh of 315 wavevectors, each with its number of equivalent wavevectors, its frequency, speed and lifetime, and their joint share: branch 2 at q = (0, 1/5, 0), ×2, 8 cm⁻¹, 1.4 km/s, 42 ps, 1.7%; branch 1 at q = (1/7, 0, 0), ×2, 8 cm⁻¹, 1.4 km/s, 41 ps, 1.7%; branch 3 at q = (1/7, 0, 0), ×2, 14 cm⁻¹, 2.2 km/s, 14 ps, 1.4%; branch 2 at q = (1/7, 0, 1/9), ×4, 10 cm⁻¹, 1.3 km/s, 22 ps, 1.3%; branch 3 at q = (1/7, 1/5, 0), ×4, 20 cm⁻¹, 2.1 km/s, 8.4 ps, 1.3%; branch 1 at q = (1/7, 1/5, 1/9), ×8, 10 cm⁻¹, 1.2 km/s, 12 ps, 1.1%; branch 2 at q = (0, 1/5, 1/9), ×4, 10 cm⁻¹, 1.4 km/s, 17 ps, 1.0%; branch 1 at q = (0, 0, 1/9), ×2, 6 cm⁻¹, 1.4 km/s, 35 ps, 1.0%. The modes nearest Γ also stand for the longer waves that the mesh misses, so their shares, and those of the lowest frequencies, depend on the mesh. The four-phonon rates are sampled at random, so the lifetime and share of a mode that is scattered mostly that way can be far off.", "It would be 21% higher without four-phonon scattering, 1% higher with one isotope of each element, and 2% lower by relaxation times, which treat every collision as resisting the flow. Tunnelling between modes gives 33% of it, or 0.14 W/(m K), which is left out of the shares of the heat above. Our own correction for the longest sound waves, which phono3py's mesh samples poorly, gives 4% of the conductivity. In grains of 100 nm, whose walls scatter every phonon, it is 0.41 W/(m K), or 95% as much. That includes 0.14 W/(m K) of tunnelling, which was calculated again with the walls' scattering added to the modes' widths. Of the heat in those grains, tunnelling aside, half is carried below 76 cm⁻¹ and nine tenths below 103, and the lowest three branches carry 20%. With tunnelling, the conductivity within such a grain is 0.42 W/(m K) along a, 0.42 along b and 0.37 along c. Tunnelling isn't calculated again for the mean values without four-phonon scattering and with one isotope of each element, but is held at 0.14 W/(m K).", "By the fitted force constants, the lowest optical mode at Γ is 25 cm⁻¹, with 52% of its kinetic energy on Cs and 48% on I (26% on I1 and 23% on I2); and the lowest mode of the waves that double the cell, at q = (0, 1/2, 1/2), is 14 cm⁻¹, with 64% of its kinetic energy on I (39% on I1 and 25% on I2) and 34% on Cs. Under 40 cm⁻¹ the fit can be off by tens of cm⁻¹, and can hide a weak instability. A mode can be low because its atoms are heavy, so these shares needn't show which atom is held most loosely.", "At 300 K its phonons are strongly damped. Heat then also shifts their frequencies, which is left out, and can change the value by a third or more.", "A separate calculation of its harmonic spectrum, by frozen waves, found no imaginary mode at its own wavevectors.", "The remaining notes are on the crystal's structure and ground state.", "The crystal lies 15 meV per atom above another structure of this formula, one from the Materials Project in space group Pnma too but with its atoms arranged differently.", "The ground state's band edges weren't searched for again with spin–orbit coupling, so its gap with that may be too wide."]}, "run_times": {"this_property": ["Drawing of randomly displaced supercells: 2 s on 4 vCPUs (AMD EPYC).", "r²SCAN+rVV10 single point, 74 runs: from 8 s (80 atoms, 1 k-point) to 61 s (100 atoms, 4 k-points) on 16 vCPUs (AMD EPYC), summing to 26 min.", "r²SCAN DFPT permittivity and Born charges with their ground state (20 atoms, 18 k-points, further k-points of its own for the field's response): 35 s on 16 vCPUs (AMD EPYC).", "phono3py and FourPhonon, phonon Boltzmann transport with three-phonon scattering and randomly sampled four-phonon processes, after a fit of force constants to given forces (20 atoms, 315 three-phonon q-points): 6.8 min on 16 vCPUs (AMD EPYC).", "Together these used 9.0 vCPU-hours."]}}